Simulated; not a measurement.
{"formula": "Bi2Si3O9", "space_group": "P6_3/m", "property": "point defect", "of": {"defect": "P on Si's site"}, "method": {"name": "r²SCAN supercell at one k-point, searched from several starting structures in PBEsol, corrected for its size, and set against HSE06's band edges", "program": "VASP 6.6.1, with our DFT code for the band edges and the permittivity, and pydefect 0.10.1 for the correction", "known_error": "Twenty donors' levels were 0.15 eV from measured ones on average, but the seven deeper than 0.1 eV were 0.4 off and the worst 1.4; formation energies were 0.5 eV off for Schottky and Frenkel pairs, nearly all in halides, and a like calculation of neutral oxygen vacancies was 0.8 eV off."}, "notes": ["Charges from +1 to −1 were calculated, in a supercell of 84 atoms whose images lie 9.5 Å apart. There, at one mean-value k-point, away from Γ, VASP relaxed eleven defect structures with PBEsol, and then, with r²SCAN, the best at each charge that the defect held. A relaxation stops, often at its first step in the second functional, once it is predicted to gain under 4 meV more in the first or 8 meV in the second, and that gain is counted. One that runs out of steps may have up to 50 meV left. The size correction (after Kumagai and Oba) uses a static permittivity of 7.3 to 11.1 by axis.", "Only the nearest neighbours are listed, so longer bonds may be left out. In such a compound of Bi, HSE06's gap may be too wide as well as too narrow, and the levels' depths err with it. The edges' error also passes into the formation energies of charged states, and of those with a shallow or localised carrier.", "The remaining notes are on the crystal's structure and ground state.", "With spin–orbit coupling a gap in r²SCAN is usually too narrow, so it needn't be nearer the real one than the gap without."], "caution": "Some of these results are doubtful; see the notes after them.", "values": {"host_band_gap_eV": 5.09, "stable_charges": [1, 0, -1], "transition_levels": [{"charges": "+1/0", "above_valence_band_eV": 3.94, "below_conduction_band_eV": 1.15, "kind": "electron localised at the defect"}, {"charges": "0/-1", "above_valence_band_eV": null, "below_conduction_band_eV": null}], "formation_energy_with_fermi_level_at_valence_band_top_eV": {"+1": -2.12, "0": 1.82, "-1": 6.8}, "formation_energy_with_fermi_level_in_mid_gap_eV": 0.42, "growth_for_these_energies": {"favours_the_defect": "most", "chemical_potentials_from_elements_at_0_K_eV": {"P": -3.06, "Si": -4.33}, "in_equilibrium_with": ["elemental Bi", "solid Bi₄Si₃O₁₂ from the Materials Project", "solid BiPO₄ from the Materials Project"]}, "unpaired_electrons": {"+1": 0, "0": 1, "-1": 0}, "capture_of_a_carrier": {"charge_before": 0, "captures": "hole", "zero_phonon_line_eV": 3.94, "relaxation_energy_eV": 1.34, "mean_phonon_energy_meV": 54, "huang_rhys_factor": 24.7, "classical_barrier_to_nonradiative_capture_eV": 1.26, "emission_peak_if_radiative_eV": 2.6, "emission_width_at_300_K_eV": 0.72}}, "structure": {"cell": {"a": 6.844, "c": 9.51}, "sites": [["Bi", "4f", "1/3", "2/3", 0.0252], ["Si", "6h", 0.2793, 0.0653, 0.25], ["O", "6h", 0.0565, 0.8102, 0.25], ["O", "12i", 0.0787, 0.6632, 0.6086]], "relaxed_in": "r²SCAN", "starting_structure": "a calculated one from the Materials Project"}, "ground_state": {"method": "r²SCAN", "program": "our DFT code", "energy_above_hull_meV_per_atom": 3, "magnetic_order": "none"}, "notes_on_the_results": {"notes": ["Aligned by the mean electrostatic potential, HSE06's valence-band top lies 0.60 eV below r²SCAN's, and its conduction-band bottom 0.23 eV above r²SCAN's, whose gap is 4.26 eV with the supercell's settings. These values leave out spin–orbit coupling, which narrows the ground state's gap by 0.31 eV. Unless it is said below, a deep level stays put while those edges move, so its depth changes by that edge's shift.", "At the level (+1/0) the electron is localised on a single Bi (one with 4 O neighbours). Its energy is taken from the orbital that it fills, in the distorted cell with that orbital empty, since r²SCAN would spread it out, and moves with the conduction-band bottom from r²SCAN to HSE06. The level (0/−1) isn't settled, since if the localised electron comes out too deep, it comes out too near the conduction band. The crossing (+1/−1) doesn't depend on that, and lies 4.46 eV above the valence-band top.", "At a charge of +1, it has 4 O at 1.51 to 1.57 Å, where Si had 4 O at 1.61 to 1.65 Å. At a charge of −1, it has 4 O at 1.50 to 1.58 Å, where Si had 4 O at 1.61 to 1.65 Å. At a charge of 0 the defect has the localised electron. 65% of its orbital is on one Bi, with 7% on one O nearby. The Bi's 4 bonds to O, of 2.14 to 2.53 Å, lengthen by between 0.11 and 0.36 Å.", "These energies put the crystal 3 meV per atom above its competing phases of other formulas, which is within the functional's error, so it is taken as level with them, which narrows the chemical potentials' range or fixes them.", "At a charge of 0 the defect can capture a hole from the valence-band top, which frees 3.94 eV. The atoms then move, by 4.5 amu^½ Å in mass-weighted distance, and give 1.34 eV to phonons, so the emission peaks at 2.60 eV. Of that relaxation, 0.34 eV is the correction for the cell's size, mostly for the ions' polarisation beyond it. The motion and its forces are only those within the cell. By the forces that set off that motion, the phonons' mean energy is 54 meV, and so the Huang–Rhys factor is 25. That makes the band 0.64 eV wide at half its height in the cold, and 0.72 eV at 300 K. The two states' parabolas cross 1.3 eV up, which is the classical barrier to capture without light. Any error in HSE06's gap passes into these energies. Stiff modes rule the phonons' mean energy, so the Huang–Rhys factor is a lower bound. The hole is taken from its band's edge, though by this method it first traps itself in this crystal, by 0.31 eV, which would lower the zero-phonon line by as much. In our tests in GaN, this method's emission peaks were 0.15 to 0.9 eV too low.", "At a charge of +1 at least one starting structure didn't settle, or rearranged the whole cell, and is left out.", "By this method an electron also traps itself in the perfect crystal, by 0.46 eV, so no more than the rest of its depth binds it to the defect.", "These numbers aren't settled, and are only for information. Counted from the valence-band top, the runs put the level (0/−1) at 4.99 eV.", "O₂ is taken as no richer than at 1000 K and 1 bar, and all else is at 0 K. With the Fermi level less than 2.12 eV above the valence-band top its energy is below zero, so it would form until it had pushed the Fermi level back.", "The remaining notes are on the crystal's structure and ground state.", "Without spin–orbit coupling, a wide gap in r²SCAN of an oxide of Bi is typically within about 10% of the measured edge of absorption."]}, "run_times": {"this_property": ["Our DFT code, r²SCAN single point (28 atoms, 48 k-points): 11 s on 4 vCPUs (AMD EPYC).", "Our DFT code, r²SCAN single point (28 atoms, 144 k-points): 8 s on 16 vCPUs (AMD EPYC).", "Our DFT code, HSE06 single point (28 atoms, 18 k-points): 41 s on 16 vCPUs (AMD EPYC).", "Our DFT code, r²SCAN single point with band energies (28 atoms, 75 k-points, bands at 4 k-points): 20 s on 4 vCPUs (AMD EPYC).", "Our DFT code, r²SCAN DFPT Γ-point phonons, permittivity and Born charges with their ground state (28 atoms, 48 k-points, further k-points of its own for the field's response): 85 s on 16 vCPUs (Intel Xeon).", "pydefect, finite-size charge corrections, 17 runs: 2 to 4 s each on 4 vCPUs, summing to 40 s.", "Its runs, timed or not, include those on the perfect crystal, and any on an element, but not those behind its hull of competing phases."]}}